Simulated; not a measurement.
{"formula": "TcIr", "space_group": "P-6m2", "property": "optical response and colour of a metal", "method": {"name": "r²SCAN", "program": "dft", "known_error": "In our tests on 21 metals, its reflectance near 633 nm missed the measured one by 4 percentage points in the median, but by 19 to 28 in copper, TiN and AuAl₂, and in an earlier test by 38 in VN."}, "notes": ["The spectrum is that of independent particles, without local fields or spin–orbit coupling. The free electrons' damping isn't calculated, but taken as 0.1 eV. The transitions between bands are smeared by 0.1 eV, and their lifetimes, which would smooth peaks and dips, are left out.", "A reflectance is a flat surface's at normal incidence, and the colour is that of its mirror reflection in daylight. They and ε are means over polarisations. The film is free-standing and has that mean ε, and the sunlight is AM1.5G. The sphere is far smaller than the wavelength, and a value for a range is a mean over photon energy.", "The lowest plasmon is taken as the first energy at which ε₁ rises through zero with an ε₂ under 2, or under 5 if that zero is sharp."], "values": {"unscreened_plasma_energy_of_free_electrons_eV": 7.97, "least_unscreened_plasma_energy_over_polarisations_eV": 7.81, "polarisation_of_plasmon_and_onset": "none, as they are those of the mean ε", "lowest_plasmon_eV": null, "interband_onset_eV": null, "reflectance_percent": {"450 nm": 68, "550 nm": 70, "633 nm": 67, "650 nm": 66}, "permittivity_at_633_nm": {"ε1": 13, "ε2": 58}, "interband_ε2": {"0.5 eV": 22, "0.75 eV": 33, "1 eV": 34, "1.25 eV": 20, "1.5 eV": 32, "2 eV": 58, "3 eV": 31, "5 eV": 12}, "colour_CIELAB": {"L*": 87, "a*": -3, "b*": 1, "C*": 3}, "sunlight_absorbed_by_an_opaque_piece_percent": 32, "daylight_through_a_10_nm_film_percent": 6, "width_of_hyperbolic_range_eV": 0.0, "absorption_of_a_small_sphere_in_water_um2_per_um3": {"400 to 700 nm": 6.0, "700 to 1350 nm": 3.5}, "mean_interband_ε2_from_800_to_2500_nm": 29}, "structure": {"cell": {"a": 2.734, "c": 4.354}, "sites": [["Tc", "1a", 0, 0, 0], ["Ir", "1d", "1/3", "2/3", 0.5]], "relaxed_in": "r²SCAN", "starting_structure": "a calculated one from the Materials Project"}, "ground_state": {"method": "r²SCAN", "program": "dft", "energy_above_hull_meV_per_atom": 92, "magnetic_order": "none"}, "notes_on_the_results": {"notes": ["The free electrons' plasma energy is 7.97 eV (7.8 across c and 8.3 along c). The mean ε₁ first rises through zero at 1.28 eV, but with an ε₂ of 23 that is too damped to count as a plasmon. The mean ε has no plasmon up to 24 eV.", "Up to 8 eV, the mean ε₂ of the transitions between bands has local peaks of 43 at 0.9 eV and 58 at 2.0 eV. It is already over 1 at 0.3 eV, the lowest energy that is looked at, so no onset is given.", "At 633 nm, by axis, ε is 24 + 53i across c and −7.9 + 69i along c. Depending on the polarisation, it reflects 64% across c and 73% along c, a contrast of 8 points by the unrounded values.", "Between 0.5 and 5 eV, a small sphere of it in water absorbs with its most prominent peak at 1.25 eV, where its cross-section for each volume is 5.8 μm² per μm³ and ε is −0.21 + 20i for the polarisation that absorbs most. By 5 eV that cross-section has risen further, to 32. The sphere's plasmon needs ε₁ near −3.5 and a small ε₂.", "From 1.91 eV to 2.34 eV, ε₁ is negative for one polarisation and positive for another, and that is the widest of several such stretches. But to count as hyperbolic it has to be larger in size than ε₂ in both, and no such range is 0.05 eV wide. Within that stretch it comes nearest at 2.07 eV, where ε is 17 + 57i across c and −19 + 61i along c.", "The remaining notes are on the crystal's structure and ground state.", "The crystal lies 92 meV per atom above another structure of this formula, one from OQMD in space group Pmma."]}, "run_times": {"this_property": ["r²SCAN single point with independent-particle optics (2 atoms, 2,560 k-points, 38 bands, k·p interpolation between the k-points): 36 s on 4 vCPUs (Intel Xeon)."]}}